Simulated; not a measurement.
{"formula": "Y8Sb3PTe4", "space_group": "R-3m", "property": "orbital make-up of the electronic states", "method": {"name": "r²SCAN+rVV10, with Löwdin's projections of the states", "program": "our DFT code", "known_error": "In our tests on 61 crystals, our DFT code and VASP agreed within 0.05 eV on a centre and 1 point on a share nine times in ten, but another choice of orbitals often changes a share by 10 to 60% of itself, and typically moves a centre by 0.1 eV, or by 0.3 for an early metal's d and 0.7 for a metal's p."}, "notes": ["Our DFT code projects the states on free atoms' orbitals, made orthogonal by Löwdin's method, and our own script averages over energy, so counts and shares are approximate.", "A shell's centre is the mean energy of the middle 80% of its filled states, over all its element's atoms, and its marks are the means around their 10% and 90% points. Its count includes its share of the bonds, so a formally empty shell has one too.", "Energies are from the Fermi level, and states are counted down to −17 eV. A shell may have gaps between its marks, so its centre is a mean and needn't be a level. Weight in a distant band can pull a mark far out, and the centre too.", "Densities of states are of both spins, and are converged to about 5%, except beside narrow peaks and in dips. Those at the Fermi level are averaged over about 0.1 eV, so beside a steep edge they take in its tail.", "The rest of the states lies in shells that aren't named, such as most elements' outer s, or in no orbital, as between the atoms. Most metals' empty p shells aren't projected on, so their neighbours' counts and shares take in part of that weight.", "The d shell of Y is wide enough to take in part of the neighbours' states, so its weight in the filled states and at the Fermi level can be too high.", "These states are calculated without spin–orbit coupling, which would split Sb 5p and Te 5p."], "structure": {"cell": {"a": 8.603, "c": 21.308}, "sites": [["Y", "6c", 0, 0, 0.246], ["Y", "18h", 0.158, 0.842, 0.5754], ["Sb", "9d", 0.5, 0, 0.5], ["P", "3b", 0, 0, 0.5], ["Te", "3a", 0, 0, 0], ["Te", "9e", 0.5, 0, 0]], "relaxed_in": "r²SCAN+rVV10", "starting_structure": "a calculated one from the Alexandria database"}, "values": {"filled_shells": {"Y 4d": {"electrons_per_atom": 2.1, "centre_eV": null, "lower_mark_eV": null, "upper_mark_eV": -0.4}, "Sb 5s": {"electrons_per_atom": 1.5, "centre_eV": -9.98, "lower_mark_eV": -10.2, "upper_mark_eV": -9.3}, "Sb 5p": {"electrons_per_atom": 3.9, "centre_eV": -3.04, "lower_mark_eV": -4.6, "upper_mark_eV": -2.1}, "P 3p": {"electrons_per_atom": 4.0, "centre_eV": -3.44, "lower_mark_eV": -4.6, "upper_mark_eV": -2.6}, "Te 5s": {"electrons_per_atom": 1.6, "centre_eV": -12.56, "lower_mark_eV": -13.0, "upper_mark_eV": -11.8}, "Te 5p": {"electrons_per_atom": 4.6, "centre_eV": -4.21, "lower_mark_eV": -5.4, "upper_mark_eV": -2.8}}, "states_at_the_fermi_level_per_eV_per_atom": 0.44, "mean_states_per_eV_per_atom_in_ranges_from_the_fermi_level": {"−1.5 to 0 eV": 0.17, "−0.3 to 0 eV": 0.38, "0 to 0.3 eV": 0.39, "0 to 1.5 eV": 0.59}, "shares_at_the_fermi_level_percent": {"Y 4d": 83, "Te 5p": 5, "Sb 5p": 4, "P 3p": 1, "the rest": 6}, "states_at_the_fermi_level_per_eV_per_atom_of_its_element": {"Y 4d": 0.73, "Sb 5s": 0.004, "Sb 5p": 0.09, "P 3p": 0.053, "Te 5s": 0.005, "Te 5p": 0.093}}, "ground_state": {"method": "r²SCAN+rVV10", "program": "our DFT code", "energy_above_hull_meV_per_atom": 20, "magnetic_order": "none"}, "notes_on_the_results": {"notes": ["Part of Y 4d lies far down, among the s bands, which pull its lower mark down to −8.6 eV, and can pull its centre too, which comes out at −3.30 eV, so neither is given as a value.", "Within 1.5 eV of the Fermi level the density of states, per eV and atom and averaged over about 0.1 eV, is highest (1.03) at the upper end of that range. Within 1.5 eV of the Fermi level it is lowest (0.022) at −1.30 eV."]}, "run_times": {"this_property": ["Our DFT code, r²SCAN+rVV10 single point with density of states (16 atoms, 5×5×5 k-mesh, 10×10×10 k-mesh for the density of states): 43 s on 16 vCPUs (AMD EPYC)."]}}